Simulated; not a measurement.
{"formula": "Zr4SiTe5", "space_group": "C2/m", "property": "relaxed structure and formation energy", "method": {"name": "r²SCAN+rVV10", "program": "dft"}, "notes": ["A learned potential took the relaxation's first steps, and DFT finished it. No distortion of lower symmetry was looked for, except any that an order of spins or orbitals brings, so the crystal may be unstable against one.", "The values with spin–orbit coupling rest on a further run, with no atom moved. All the others leave it out.", "The hull is built from a list of measured and predicted phases of these elements, in the same method. Most of those were relaxed by a learned potential and then loosely by DFT, which in a few left the potential's cell as it was.", "In our tests the cohesive energies of 22 transition metals missed by 0.4 eV per atom on average, and a compound carries its elements' errors in proportion.", "The states at the Fermi level are averaged over about 0.1 eV.", "A label such as Zr1 counts that element's sites, in the structure's order.", "The formation energy is relative to ω-Zr (lower in r²SCAN+rVV10 than its usual form), diamond Si and trigonal Te.", "Our list of phases has no other structure of this formula, so none was compared."], "values": {"formation_energy_eV_per_atom": -1.011, "energy_above_hull_meV_per_atom": 50, "cohesive_energy_eV_per_atom": 5.14, "band_gap_eV": 0.0, "states_at_fermi_level_per_eV_per_atom": 0.42, "unenhanced_sommerfeld_coefficient_mJ_per_K2_per_mol_of_atoms": 1.0, "density_g_per_cm3": 6.31, "volume_Å3_per_atom": 27.13, "magnetic_order": "none", "formation_energy_with_spin_orbit_eV_per_atom": -1.007, "band_gap_with_spin_orbit_eV": 0.0, "states_at_fermi_level_with_spin_orbit_per_eV_per_atom": 0.45, "dimensions_of_bonding": 3, "is_polar": false, "nearest_neighbours_Å": {"Zr–Si": 2.65, "Zr–Te": 2.87}, "neighbours": {"Zr1": "1 Si at 2.65 Å, 5 Te (2 at 2.88, 2 at 2.92 and 1 at 3.00 Å) and 4 Zr (2 at 3.76 and 2 at 3.78 Å)", "Zr2": "2 Si at 2.68 Å, 4 Te (1 at 2.87, 1 at 2.93 and 2 at 2.96 Å) and 5 Zr (1 at 3.67, 2 at 3.76 and 2 at 3.78 Å)", "Si": "6 Zr (2 at 2.65 and 4 at 2.68 Å) [octahedron, angles 86 to 94°]", "Te1": "4 Zr at 2.96 Å", "Te2": "4 Zr (2 at 2.92, 1 at 2.93 and 1 at 3.00 Å)", "Te3": "3 Zr (1 at 2.87 and 2 at 2.88 Å)"}, "shortest_distances_of_other_pairs_Å": {"Si–Si": 3.91}, "lowest_mixture_of_other_formulas": [{"formula": "Zr5Te8", "space_group": "C2/m", "share_of_atoms": 0.65, "formation_energy_eV_per_atom": -1.08, "structure_is_by_analogy": true}, {"formula": "ZrSi", "space_group": "Cmcm", "share_of_atoms": 0.2, "formation_energy_eV_per_atom": -1.003, "structure_is_from": "the Materials Project"}, {"formula": "ZrTe2", "space_group": "P-3m1", "share_of_atoms": 0.15, "formation_energy_eV_per_atom": -1.057, "structure_is_from": "the Materials Project"}], "energy_above_that_mixture_meV_per_atom": 50}, "structure": {"cell": {"a": 17.491, "b": 3.915, "c": 8.102, "beta": 102.05}, "sites": [["Zr", "4i", 0.1549, 0, 0.0728], ["Zr", "4i", 0.5001, 0, 0.2263], ["Si", "2a", 0, 0, 0], ["Te", "2c", 0, 0, 0.5], ["Te", "4i", 0.3296, 0, 0.1864], ["Te", "4i", 0.3331, 0, 0.6622]], "relaxed_in": "r²SCAN+rVV10", "before_relaxation": {"source": "a calculated one from the Alexandria database", "space_group": "C2/m", "cell": {"a": 17.586, "b": 3.904, "c": 8.173, "beta": 101.72}, "sites": [["Zr", "4i", 0.1537, 0, 0.0705], ["Zr", "4i", 0.4995, 0, 0.2247], ["Si", "2a", 0, 0, 0], ["Te", "2c", 0, 0, 0.5], ["Te", "4i", 0.3287, 0, 0.1882], ["Te", "4i", 0.3337, 0, 0.6631]]}}, "notes_on_the_results": {"notes": ["Through its 5 Te, Zr1 shares edges with 4 Zr, and corners with 5 Zr (Zr–Te–Zr 80 to 169°). Through its 4 Te, Zr2 shares an edge with 1 Zr, and corners with 9 Zr (Zr–Te–Zr 80 to 180°). That count leaves out Si.", "No lower state came from starting with parallel spins."], "on_the_method": {"known_error": "On compounds with a large volume per atom in our tests, it missed measured formation enthalpies by 0.06 eV per atom and volumes by 1.7% on average. Its competing phases and elements may have used any of our builds. Put on one zero, their energies agreed within 0.13 meV per atom in nine of ten, but about one magnetic run in fifty ended in another state."}}, "run_times": {"relaxation_and_ground_state": ["The learned potential PET-MAD, first guess at the structure, which DFT may not use (10 atoms): 16 s on 4 vCPUs (AMD EPYC).", "r²SCAN+rVV10 single point (10 atoms, 36 k-points, spin-polarised): 16 s on 4 vCPUs (AMD EPYC).", "r²SCAN+rVV10 single point, 4 runs (10 atoms): from 6 s (144 k-points, light settings) to 14 s (405 k-points) on 16 vCPUs (AMD EPYC), summing to 41 s.", "r²SCAN+rVV10 relaxation, 2 runs (10 atoms): 20 s (160 k-points, 6 steps) and 39 s (405 k-points, 5 steps) on 16 vCPUs (AMD EPYC).", "r²SCAN+rVV10 single point with band energies (10 atoms, 200 k-points, bands at 239 k-points): 16 s on 16 vCPUs (AMD EPYC).", "r²SCAN+rVV10 single point with density of states (10 atoms, 80 k-points, 640-point k-mesh for the density of states): 9 s on 16 vCPUs (AMD EPYC).", "r²SCAN+rVV10+SOC single point with density of states (10 atoms, 80 k-points, 640-point k-mesh for the density of states): 40 s on 16 vCPUs (AMD EPYC).", "Together these used 46 vCPU-minutes."]}}